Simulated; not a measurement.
{"formula": "Ti3V3Au2", "space_group": "Pmm2", "property": "relaxed structure and formation energy", "method": {"name": "r²SCAN", "program": "our DFT code", "known_error": "On magnetic metals in our tests, it missed measured formation enthalpies by 0.08 eV per atom and volumes by 2% on average. Its competing phases and elements may have used any of our builds. Put on one zero, their energies agreed within 0.13 meV per atom in nine of ten, but about one magnetic run in fifty ended in another state."}, "notes": ["A learned potential took the relaxation's first steps, and DFT finished it. No distortion of lower symmetry was looked for, except any that an order of spins or orbitals brings, so the crystal may be unstable against one.", "The values with spin–orbit coupling rest on a further run, with no atom moved and the spins started along c. All the others leave it out. In our tests on six compounds, our DFT code and VASP differed by 0.01 eV per atom on average in the coupling's effect on the formation energy.", "The hull is built from a list of measured and predicted phases of these elements, in the same method. Most of those were relaxed by a learned potential and then loosely by DFT, which in a few left the potential's cell as it was.", "In our tests the cohesive energies of 22 transition metals missed by 0.4 eV per atom on average, and a compound carries its elements' errors in proportion.", "The states at the Fermi level are averaged over about 0.1 eV.", "A label such as Ti1 counts that element's sites, in the structure's order.", "The formation energy is relative to ω-Ti (lower in r²SCAN than its usual form), bcc V and fcc Au.", "Our list of phases has no other structure of this formula, so none was compared.", "r²SCAN can give a metal moments that are too large, or that the real one lacks, and can choose the wrong order.", "r²SCAN's large moments on V made several metals' volumes over 5% too large in our tests."], "caution": "Some of these results are doubtful; see the notes after them.", "values": {"formation_energy_eV_per_atom": -0.273, "energy_above_hull_meV_per_atom": 6, "cohesive_energy_eV_per_atom": 4.64, "band_gap_eV": 0.0, "states_at_fermi_level_per_eV_per_atom": 0.72, "unenhanced_sommerfeld_coefficient_mJ_per_K2_per_mol_of_atoms": 1.7, "density_g_per_cm3": 9.22, "volume_Å3_per_atom": 15.54, "magnetic_order": "ferrimagnetic", "kind_of_order_is_decided_in_this_method": false, "net_moment_μB_per_formula_unit": 0.71, "formation_energy_with_spin_orbit_eV_per_atom": -0.309, "band_gap_with_spin_orbit_eV": 0.0, "states_at_fermi_level_with_spin_orbit_per_eV_per_atom": 0.73, "dimensions_of_bonding": 3, "is_polar": true, "nearest_neighbours_Å": {"Ti–Ti": 2.49, "Ti–V": 2.49, "V–V": 2.49, "Ti–Au": 2.77, "V–Au": 2.77}, "neighbours": {"Ti1": "6 V (1 at 2.49, 1 at 2.50 and 4 at 3.07 Å), 4 Au (2 at 2.77 and 2 at 2.79 Å) and 4 Ti at 3.08 Å", "Ti2": "4 Ti (1 at 2.49, 1 at 2.51 and 2 at 3.08 Å), 4 Au (1 at 2.78, 2 at 2.79 and 1 at 2.80 Å) and 6 V (2 at 3.00, 2 at 3.03 and 2 at 3.12 Å)", "V1": "6 Ti (1 at 2.49, 1 at 2.50 and 4 at 3.03 Å), 4 Au (2 at 2.79 and 2 at 2.81 Å) and 4 V at 3.05 Å", "V2": "4 V (1 at 2.49, 1 at 2.50 and 2 at 3.05 Å), 4 Au (1 at 2.77 and 3 at 2.80 Å) and 6 Ti (2 at 3.00, 2 at 3.07 and 2 at 3.12 Å)", "Au1": "6 V (2 at 2.77, 2 at 2.79 and 2 at 2.80 Å) and 6 Ti at 2.79 Å [icosahedron]", "Au2": "6 Ti (2 at 2.77, 2 at 2.78 and 2 at 2.80 Å) and 6 V (4 at 2.80 and 2 at 2.81 Å) [icosahedron]"}, "lowest_mixture_of_other_formulas": [{"formula": "TiAu", "space_group": "Pmma", "share_of_atoms": 0.333, "formation_energy_eV_per_atom": -0.478, "structure_is_from": "the Materials Project"}, {"formula": "Ti5VAu2", "space_group": "P-4m2", "share_of_atoms": 0.333, "formation_energy_eV_per_atom": -0.359, "structure_is_from": "OQMD"}, {"formula": "V", "share_of_atoms": 0.333}], "energy_above_that_mixture_meV_per_atom": 6}, "structure": {"cell": {"a": 4.985, "b": 5.001, "c": 4.987}, "sites": [["Ti", "1a", 0, 0, 0], ["Ti", "2h", 0.5, 0.2492, 0.2608], ["V", "1a", 0, 0, 0.4992], ["V", "2f", 0.2494, 0.5, 0.7463], ["Au", "1b", 0, 0.5, 0.2493], ["Au", "1c", 0.5, 0, 0.7585]], "relaxed_in": "r²SCAN", "before_relaxation": {"source": "a calculated one from the Open Quantum Materials Database", "space_group": "Pmm2", "cell": {"a": 4.957, "b": 4.965, "c": 4.961}, "sites": [["Ti", "1a", 0, 0, 0], ["Ti", "2h", 0.5, 0.2516, 0.2612], ["V", "1a", 0, 0, 0.5051], ["V", "2f", 0.2489, 0.5, 0.7441], ["Au", "1b", 0, 0.5, 0.2471], ["Au", "1c", 0.5, 0, 0.7598]]}}, "notes_on_the_results": {"notes": ["The magnetic order is undecided, since most of the net moment is that of V spins, alone or in chains or layers, on which the other spins' couplings largely cancel, and no order was obtained that differs only in that these alternate."]}, "run_times": {"relaxation_and_ground_state": ["The learned potential PET-OMat, first guess at the structure, which DFT may not use (8 atoms): 8 s on 4 vCPUs (Intel Xeon).", "Our DFT code, r²SCAN single point, 7 runs (8 atoms): from 23 s (360 k-points, light settings) to 45 s (360 k-points, spin-polarised, light settings) on 4 vCPUs (Intel Xeon), summing to 4.1 min.", "Our DFT code, r²SCAN single point, 17 runs (spin-polarised): from 19 s (8 atoms, 686 k-points) to 74 s (16 atoms, 180 k-points, light settings) on 16 vCPUs, summing to 10 min.", "Our DFT code, r²SCAN relaxation, 4 runs (spin-polarised): from 32 s (8 atoms, 320 k-points, 5 steps) to 2.3 min (16 atoms, 180 k-points, 7 steps) on 16 vCPUs (Intel Xeon), summing to 5.6 min.", "Our DFT code, r²SCAN single point with band energies (8 atoms, 686 k-points, bands at 496 k-points, spin-polarised): 3.4 min on 16 vCPUs (Intel Xeon).", "Our DFT code, r²SCAN single point with density of states (8 atoms, 128 k-points, 1,024-point k-mesh for the density of states, spin-polarised): 33 s on 16 vCPUs (Intel Xeon).", "Our DFT code, r²SCAN+SOC single point with density of states (8 atoms, 128 k-points, 1,024-point k-mesh for the density of states): 93 s on 16 vCPUs (Intel Xeon).", "Together these used 6.0 vCPU-hours."]}}